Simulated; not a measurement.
{"formula": "NbAu4", "space_group": "I4/mmm", "property": "relaxed structure and formation energy", "method": {"name": "r²SCAN", "program": "our DFT code", "known_error": "On alloys and other crystals with few anions or none in our tests, it missed measured formation enthalpies by 0.05 eV per atom and volumes by 1.5% on average. Its competing phases and elements may have used one too. Put on one zero, their energies agreed within 0.13 meV per atom in nine of ten, but about one magnetic run in fifty ended in another state."}, "notes": ["A learned potential took the relaxation's first steps, and DFT finished it. No distortion of lower symmetry was looked for, except any that an order of spins or orbitals brings, so the crystal may be unstable against one.", "The values with spin–orbit coupling rest on a further run, with no atom moved. All the others leave it out. In our tests on six compounds, our DFT code and VASP differed by 0.01 eV per atom on average in the coupling's effect on the formation energy.", "The hull is built from a list of measured and predicted phases of these elements, in the same method. Most of those were relaxed by a learned potential and then loosely by DFT, which in a few left the potential's cell as it was.", "In our tests the cohesive energies of 22 transition metals missed by 0.4 eV per atom on average, and a compound carries its elements' errors in proportion.", "The states at the Fermi level are averaged over about 0.1 eV.", "A label such as Au1 counts that element's sites, in the structure's order.", "The formation energy is relative to bcc Nb and fcc Au."], "values": {"formation_energy_eV_per_atom": -0.098, "energy_above_hull_meV_per_atom": 3, "cohesive_energy_eV_per_atom": 4.12, "band_gap_eV": 0.0, "states_at_fermi_level_per_eV_per_atom": 0.47, "unenhanced_sommerfeld_coefficient_mJ_per_K2_per_mol_of_atoms": 1.11, "density_g_per_cm3": 16.7, "volume_Å3_per_atom": 17.51, "magnetic_order": "none", "formation_energy_with_spin_orbit_eV_per_atom": -0.112, "band_gap_with_spin_orbit_eV": 0.0, "states_at_fermi_level_with_spin_orbit_per_eV_per_atom": 0.48, "dimensions_of_bonding": 3, "is_polar": false, "nearest_neighbours_Å": {"Nb–Au": 2.87, "Au–Au": 2.92}, "neighbours": {"Nb": "8 Au at 2.87 Å and 4 Nb at 2.92 Å [cuboctahedron]", "Au1": "12 Au (8 at 2.92 and 4 at 2.95 Å) [cuboctahedron]", "Au2": "4 Nb at 2.87 Å and 8 Au (4 at 2.92 and 4 at 2.95 Å) [cuboctahedron]"}, "lowest_mixture_of_other_formulas": [{"formula": "NbAu2", "space_group": "P6/mmm", "share_of_atoms": 0.6, "formation_energy_eV_per_atom": -0.168, "structure_is_from": "the Materials Project"}, {"formula": "Au", "share_of_atoms": 0.4}], "energy_above_that_mixture_meV_per_atom": 3}, "structure": {"cell": {"a": 2.922, "c": 20.506}, "sites": [["Nb", "2a", 0, 0, 0], ["Au", "4e", 0, 0, 0.1995], ["Au", "4e", 0, 0, 0.4029]], "relaxed_in": "r²SCAN", "before_relaxation": {"source": "a calculated one from the Alexandria database", "space_group": "I4/mmm", "cell": {"a": 2.923, "c": 21.044}, "sites": [["Nb", "2a", 0, 0, 0], ["Au", "4e", 0, 0, 0.1993], ["Au", "4e", 0, 0, 0.4031]]}}, "notes_on_the_results": {"notes": ["Learned potentials relaxed some other structures of this formula and put them higher, and DFT didn't calculate them, so one may still be lower. The nearest are in space groups I4/m and R-3m, and are estimated to lie about 50 and 75 meV per atom higher.", "The relaxed crystal is itself among the listed phases, one from Alexandria.", "No lower state came from starting with parallel or opposed spins."]}, "run_times": {"relaxation_and_ground_state": ["The learned potential PET-MAD, first guess at the structure, which DFT may not use (5 atoms): 9 s on 4 vCPUs (Intel Xeon).", "Our DFT code, r²SCAN single point, 9 runs: from 4 s (5 atoms, 128 k-points, spin-polarised) to 25 s (10 atoms, 200 k-points, spin-polarised, light settings) on 4 vCPUs (AMD EPYC), summing to 1.7 min.", "Our DFT code, r²SCAN single point (10 atoms, 196 k-points, spin-polarised, light settings): 9 s on 16 vCPUs (AMD EPYC).", "Our DFT code, r²SCAN relaxation (5 atoms, 484 k-points, 6 steps): 8 s on 4 vCPUs (AMD EPYC).", "Our DFT code, r²SCAN single point with band energies (5 atoms, 484 k-points, bands at 218 k-points): 14 s on 4 vCPUs (AMD EPYC).", "Our DFT code, r²SCAN single point with density of states (5 atoms, 200 k-points, 1,600-point k-mesh for the density of states): 8 s on 4 vCPUs (AMD EPYC).", "Our DFT code, r²SCAN+SOC single point with density of states (5 atoms, 200 k-points, 1,600-point k-mesh for the density of states): 8 s on 16 vCPUs (AMD EPYC).", "Together these used 14 vCPU-minutes."]}}